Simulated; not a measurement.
{"formula": "PdSc3O6", "space_group": "R-3", "property": "magnetic ground state among collinear orders", "method": {"name": "r²SCAN", "program": "dft", "known_error": "On insulators without a U in our tests, it told rightly whether a magnet has a net moment or is an antiferromagnet in 124 of 135, missed measured ordered moments by 0.4 μB on average, and gave an order to 9 of 22 that really have none. Its competing phases and elements may have used any of our builds. Put on one zero, their energies agreed within 0.13 meV per atom in nine of ten, but about one magnetic run in fifty ended in another state."}, "notes": ["The moments are spins alone, and a site's is that within a sphere whose radius is about 0.4 of its atom's shortest bond.", "A label such as Pd2 counts that element's sites, in the structure's order."], "caution": "Some of these results are doubtful; see the notes after them.", "structure": {"cell": {"a": 8.926, "c": 10.375}, "sites": [["Pd", "3a", 0, 0, 0], ["Pd", "3b", 0, 0, 0.5], ["Sc", "18f", 0.0453, 0.2681, 0.2072], ["O", "18f", 0.0229, 0.2323, 0.4012], ["O", "18f", 0.0301, 0.1833, 0.8747]], "relaxed_in": "r²SCAN", "starting_structure": "a calculated one from the Alexandria database"}, "values": {"magnetic_order": "antiferromagnetic", "kind_of_order_is_decided_in_this_method": true, "net_moment_μB_per_formula_unit": 0.0, "site_moments_μB": {"Pd2": [1.26, -1.26], "O1": [0.09, -0.09]}, "list_of_orders": [{"order": "the ground state's order (spins opposed in all of the Pd2–Pd2 pairs at 6.21 Å)", "energy_meV_per_magnetic_atom": -1.4}, {"order": "spins opposed in 2/3 of the Pd2–Pd2 pairs at 6.21 Å", "energy_meV_per_magnetic_atom": -1.0}, {"order": "spins opposed in 1/3 of the Pd2–Pd2 pairs at 6.21 Å", "energy_meV_per_magnetic_atom": -0.7}, {"order": "parallel spins", "energy_meV_per_magnetic_atom": 0}]}, "ground_state": {"method": "r²SCAN", "program": "dft", "energy_above_hull_meV_per_atom": 71}, "notes_on_the_results": {"notes": ["By their coarse meshes of k-points, the list's energies can be several meV off.", "Spins are opposed in all of the Pd2–Pd2 pairs at 6.21 Å and in none at 8.63 Å. The spins form alternating (001) layers, 3.5 Å apart. With its spins parallel, the net moment is 1.00 μB per formula unit, which counts the spin outside the spheres too.", "This is the lowest state found from five collinear starts. The list's distances and energies, per magnetic atom, are from rougher runs with fewer k-points, on the structure relaxed from parallel spins. With the full k-points, and relaxed only where that promised a gain, this state lies 1.4 meV per magnetic atom below parallel spins. Relaxing this order promised next to no gain, so its structure is the one to which the parallel start relaxed. The list leaves out the state without moments, which lies at +839. The atoms that count as magnetic here are half of the Pd.", "Without a U, the gap in r²SCAN of a compound with moments on an open d shell can be several times too narrow."]}}